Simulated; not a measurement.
{"series": "A metal's adatom takes a ligand from the terrace and desorbs (the metal and its face: Nb on Nb(110); the element that it takes: Cl; its other ligands, which are O atoms: 0; the atoms of that element on the cell's terrace: 6)", "what_changes": "the atoms of that element that it already has", "about": "These values are gathered from the members' own records, and the series may have further members that aren't given here. A pair of members is compared in the methods that have both. The methods disagree on it if two put it in opposite orders, each by more than any stated margin, and it's otherwise too close to tell if one is within that margin. Signs are counted likewise. A percentage is null where the mean size is within the margin. Agreement between methods doesn't show that they're right.", "quantities": [{"quantity": "the barrier to the ligand's uptake, from the lowest earlier minimum, in eV", "methods_and_checks": ["Plane-wave PAW DFT on slabs in the DFT code, with no zero-point terms. A learned potential proposed the structures, r²SCAN+rVV10 converged them, and any other method is a single point on those. This sort of step hasn't been checked against measurements. In a related check of 14 measured bonds of H, O, Cl and I atoms to metals, r²SCAN+rVV10 overbound by a mean 12% (28% in the four with a halogen), where RPBE erred by 5%. RPBE has no dispersion term, so can put a state that dispersion binds, as it does a large adsorbed molecule, far too high. The methods' agreement is therefore also counted without it. Each member's path starts from just one arrangement. So a difference of several tenths of an eV, or as much as a barrier itself, may only reflect the side from which the ligand comes, or a missed path."], "members": [{"member": "2", "note": "Its own record lists a doubt. One of its adsorbed product's ligands still sits in a hollow of the terrace. The barrier's saddle is that of the approach across the terrace, with the new bond's atoms still 4.2 Å apart. The new bond forms over another saddle than the barrier's, which r²SCAN+rVV10 puts at +0.23 eV from the surface before the step.", "r²SCAN+rVV10": 0.27, "rev-vdW-DF2": 0.27, "RPBE": 0.29}, {"member": "3", "note": "Its own record lists a doubt. One of its adsorbed product's ligands still sits in a hollow of the terrace. The barrier's saddle is that of the approach across the terrace, with the new bond's atoms still 4.0 Å apart.", "r²SCAN+rVV10": 0.33, "rev-vdW-DF2": 0.26, "RPBE": 0.18}, {"member": "4", "note": "No path was found."}], "agreement": {"margin": 0.03, "all methods but RPBE": {"on_each_member's_sign": {"agree": 2, "disagree": 0}, "on_each_pair's_order": {"agree": 0, "disagree": 0, "too_close_to_tell": 1}}, "all methods": {"on_each_member's_sign": {"agree": 2, "disagree": 0}, "on_each_pair's_order": {"agree": 0, "disagree": 1}}, "rev-vdW-DF2 against r²SCAN+rVV10": {"on_each_member's_sign": {"agree": 2, "disagree": 0}, "on_each_pair's_order": {"agree": 0, "disagree": 0, "too_close_to_tell": 1}, "mean_difference": -0.035, "mean_absolute_difference_as_percent_of_the_mean_size": 11.7, "mean_absolute_difference_in_changes_between_members_as_percent_of_their_mean_size": 116.7}, "RPBE against r²SCAN+rVV10": {"on_each_member's_sign": {"agree": 2, "disagree": 0}, "on_each_pair's_order": {"agree": 0, "disagree": 1}, "mean_difference": -0.065, "mean_absolute_difference_as_percent_of_the_mean_size": 28.3, "mean_absolute_difference_in_changes_between_members_as_percent_of_their_mean_size": 283.3}}}, {"quantity": "the reaction energy of the ligand's uptake, to the lowest adsorbed product found, in eV", "methods_and_checks": ["Plane-wave PAW DFT on slabs in the DFT code, with no zero-point terms. A learned potential proposed the structures, r²SCAN+rVV10 converged them, and any other method is a single point on those. This sort of step hasn't been checked against measurements. In a related check of 14 measured bonds of H, O, Cl and I atoms to metals, r²SCAN+rVV10 overbound by a mean 12% (28% in the four with a halogen), where RPBE erred by 5%. RPBE has no dispersion term, so can put a state that dispersion binds, as it does a large adsorbed molecule, far too high. The methods' agreement is therefore also counted without it."], "members": [{"member": "2", "note": "Its own record lists a doubt. One of its adsorbed product's ligands still sits in a hollow of the terrace.", "r²SCAN+rVV10": 0.12, "rev-vdW-DF2": 0.12, "RPBE": 0.15}, {"member": "3", "note": "Its own record lists a doubt. One of its adsorbed product's ligands still sits in a hollow of the terrace.", "r²SCAN+rVV10": -0.02, "rev-vdW-DF2": 0.0, "RPBE": -0.04}, {"member": "4", "note": "Its own record lists a doubt.", "r²SCAN+rVV10": 0.7, "rev-vdW-DF2": 0.55, "RPBE": 0.15}], "agreement": {"margin": 0.03, "all methods but RPBE": {"on_each_member's_sign": {"agree": 2, "disagree": 0, "too_close_to_tell": 1}, "on_each_pair's_order": {"agree": 3, "disagree": 0}}, "all methods": {"on_each_member's_sign": {"agree": 2, "disagree": 0, "too_close_to_tell": 1}, "on_each_pair's_order": {"agree": 2, "disagree": 0, "too_close_to_tell": 1}}, "rev-vdW-DF2 against r²SCAN+rVV10": {"on_each_member's_sign": {"agree": 2, "disagree": 0, "too_close_to_tell": 1}, "on_each_pair's_order": {"agree": 3, "disagree": 0}, "mean_difference": -0.0433, "mean_absolute_difference_as_percent_of_the_mean_size": 20.2, "mean_absolute_difference_in_changes_between_members_as_percent_of_their_mean_size": 23.6}, "RPBE against r²SCAN+rVV10": {"on_each_member's_sign": {"agree": 2, "disagree": 0, "too_close_to_tell": 1}, "on_each_pair's_order": {"agree": 2, "disagree": 0, "too_close_to_tell": 1}, "mean_difference": -0.18, "mean_absolute_difference_as_percent_of_the_mean_size": 71.4, "mean_absolute_difference_in_changes_between_members_as_percent_of_their_mean_size": 80.6}}}, {"quantity": "the desorption energy of the lowest adsorbed product found, in eV", "methods_and_checks": ["Plane-wave PAW DFT on slabs in the DFT code, with no zero-point terms. A learned potential proposed the structures, r²SCAN+rVV10 converged them, and any other method is a single point on those. This sort of step hasn't been checked against measurements. In a related check of 14 measured bonds of H, O, Cl and I atoms to metals, r²SCAN+rVV10 overbound by a mean 12% (28% in the four with a halogen), where RPBE erred by 5%. RPBE has no dispersion term, so can put a state that dispersion binds, as it does a large adsorbed molecule, far too high. The methods' agreement is therefore also counted without it."], "members": [{"member": "2", "note": "Its own record lists a doubt. One of its adsorbed product's ligands still sits in a hollow of the terrace.", "r²SCAN+rVV10": 5.17, "rev-vdW-DF2": 4.84, "RPBE": 2.7}, {"member": "3", "note": "Its own record lists a doubt. One of its adsorbed product's ligands still sits in a hollow of the terrace.", "r²SCAN+rVV10": 5.52, "rev-vdW-DF2": 4.89, "RPBE": 2.4}, {"member": "4", "note": "Its own record lists a doubt.", "r²SCAN+rVV10": 5.96, "rev-vdW-DF2": 5.15, "RPBE": 2.73}], "agreement": {"margin": 0.03, "all methods but RPBE": {"on_each_member's_sign": {"agree": 3, "disagree": 0}, "on_each_pair's_order": {"agree": 3, "disagree": 0}}, "all methods": {"on_each_member's_sign": {"agree": 3, "disagree": 0}, "on_each_pair's_order": {"agree": 1, "disagree": 1, "too_close_to_tell": 1}}, "rev-vdW-DF2 against r²SCAN+rVV10": {"on_each_member's_sign": {"agree": 3, "disagree": 0}, "on_each_pair's_order": {"agree": 3, "disagree": 0}, "mean_difference": -0.59, "mean_absolute_difference_as_percent_of_the_mean_size": 10.6, "mean_absolute_difference_in_changes_between_members_as_percent_of_their_mean_size": 60.8}, "RPBE against r²SCAN+rVV10": {"on_each_member's_sign": {"agree": 3, "disagree": 0}, "on_each_pair's_order": {"agree": 1, "disagree": 1, "too_close_to_tell": 1}, "mean_difference": -2.94, "mean_absolute_difference_as_percent_of_the_mean_size": 53.0, "mean_absolute_difference_in_changes_between_members_as_percent_of_their_mean_size": 96.2}}}, {"quantity": "the reaction energy, to the product in the gas, in eV", "methods_and_checks": ["Plane-wave PAW DFT on slabs in the DFT code, with no zero-point terms. A learned potential proposed the structures, r²SCAN+rVV10 converged them, and any other method is a single point on those. This sort of step hasn't been checked against measurements. In a related check of 14 measured bonds of H, O, Cl and I atoms to metals, r²SCAN+rVV10 overbound by a mean 12% (28% in the four with a halogen), where RPBE erred by 5%. RPBE has no dispersion term, so can put a state that dispersion binds, as it does a large adsorbed molecule, far too high. The methods' agreement is therefore also counted without it."], "members": [{"member": "2", "note": "Its own record lists a doubt. One of its adsorbed product's ligands still sits in a hollow of the terrace.", "r²SCAN+rVV10": 5.29, "rev-vdW-DF2": 4.96, "RPBE": 2.85}, {"member": "3", "note": "Its own record lists a doubt. One of its adsorbed product's ligands still sits in a hollow of the terrace.", "r²SCAN+rVV10": 5.5, "rev-vdW-DF2": 4.89, "RPBE": 2.37}, {"member": "4", "note": "Its own record lists a doubt.", "r²SCAN+rVV10": 6.66, "rev-vdW-DF2": 5.69, "RPBE": 2.88}], "agreement": {"margin": 0.03, "all methods but RPBE": {"on_each_member's_sign": {"agree": 3, "disagree": 0}, "on_each_pair's_order": {"agree": 2, "disagree": 1}}, "all methods": {"on_each_member's_sign": {"agree": 3, "disagree": 0}, "on_each_pair's_order": {"agree": 1, "disagree": 1, "too_close_to_tell": 1}}, "rev-vdW-DF2 against r²SCAN+rVV10": {"on_each_member's_sign": {"agree": 3, "disagree": 0}, "on_each_pair's_order": {"agree": 2, "disagree": 1}, "mean_difference": -0.637, "mean_absolute_difference_as_percent_of_the_mean_size": 10.9, "mean_absolute_difference_in_changes_between_members_as_percent_of_their_mean_size": 46.7}, "RPBE against r²SCAN+rVV10": {"on_each_member's_sign": {"agree": 3, "disagree": 0}, "on_each_pair's_order": {"agree": 1, "disagree": 1, "too_close_to_tell": 1}, "mean_difference": -3.12, "mean_absolute_difference_as_percent_of_the_mean_size": 53.6, "mean_absolute_difference_in_changes_between_members_as_percent_of_their_mean_size": 97.8}}}]}